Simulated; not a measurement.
{"step": "Mo((CH3)3CN)(N(CH3)2)* → Mo((CH3)3CN)* + N(CH3)2*", "face": "Mo(111)", "about": "Part of a network of reactions for the thermal atomic layer deposition of Mo on itself. The slab was cut from the crystal at rev-vdW-DF2's lattice (a = 3.149 Å), and is 9.7 Å thick, with its lowest 50% of atoms held. In rev-vdW-DF2 its surface energy is 8% above that of the lowest face that was tried, (110). In rev-vdW-DF2's tests of this slab with Cl, CO and an adatom, a finer k-mesh than the energies' moved an energy of adsorption by up to 0.03 eV (1.5%), a wider cell (where the site was the same) by 0.010 eV (0.6%), and more held layers by 0.06 eV (3.7%), where the percentages are of those energies' mean size.", "method": "Plane-wave PAW DFT in our DFT code. rev-vdW-DF2 made the structures and vibrations, from starts that learned potentials proposed, and r²SCAN+rVV10, optB88-vdW and RPBE are single points on those structures. optB88-vdW is close kin to rev-vdW-DF2, so their agreement shows little, and RPBE has no dispersion, so it binds large fragments too weakly. A star marks what is adsorbed. Each fragment is alone in its cell on a clean face, where a film that grows is crowded and rough. Energies are electronic, with no zero-point energy unless they say so. The slab is Mo84, with its lowest 42 atoms held, in a cell of 1.20 nm² by 27.5 Å, with a dipole correction. Its k-mesh is 2×2 shifted for structures and 3×3 shifted for energies, which are extrapolated from a Gaussian smearing of 0.2 eV. Each energy had a search for lower electronic states. rev-vdW-DF2's also tested for a magnet, and the other methods have spin only where it found one. Wavenumbers are with the slab held still, so by the reduced mass the stretch of a bond to one of its atoms is too low, by up to about half where that atom is much the lighter. Reactants and products are each at their lowest found, and apart, from runs that aren't among those timed here. Atoms count as bonded within 1.22 times the sum of their covalent radii plus 0.1 Å, and hollows of different stacking aren't told apart.", "search": "The learned potential PET-MAD began 18 scans and 40 guesses with the bonds half made, and refined the lowest, which it also tried at 24 other places. Another learned potential climbed from 32 copies of the lowest tops. DFT tried 3 of the lowest paths, and a lower one may exist. Moves between sites and conformers are taken to be faster than the step. One calculator jumped between all these structures, which is the likely cause of any warning on its trajectory's energy.", "known_errors": ["Against 15 barriers of small molecules on Ru, Rh, Ir and NiAl, derived from measurements (three are those of functionals that match molecular beams, one of them RPBE), the mean absolute error was 0.41 eV (46% of the mean size) in rev-vdW-DF2, 0.50 (55%) in r²SCAN+rVV10, 0.35 (39%) in optB88-vdW and 0.16 (18%) in RPBE. On average rev-vdW-DF2 put the 7 from the gas 0.56 eV (77%) too low, the 5 splittings on the surface 0.29 eV (31%) too low and the 3 recombinations 0.28 eV (22%) too high. In rev-vdW-DF2, 29 differences between them of over 0.2 eV (0.87 on average) were 58% off, and 86% had the right sign. So rev-vdW-DF2 missed our pass mark (0.2 eV and 25%, with differences under 50% off and 85% right in sign). RPBE met it. Trends between faces are barely tested. No measured case had a halogen, a precursor or a large ligand, or was on Mo or a silicide.", "In all 26 whole reactions that were checked against tabulated enthalpies (of metal halides, carbonyls and RuO₄), all four methods put the way from the gaseous precursor to the film too far uphill, by a mean 1.6 to 1.9 eV a molecule (47% to 57% of the mean size). Their spread doesn't show this error, and how it's shared among the steps is unknown.", "A random 162 steps were searched again on PET-MAD alone, about three times as hard and from another seed. In rev-vdW-DF2 its top was over 0.1 eV lower (about 14% of a typical barrier) in 24, and that much higher in 11. Only 10 of the lower ones were converged saddles that lead to the products, and those were at most 0.5 eV lower.", "As a test of the program alone, VASP made r²SCAN+rVV10 single points on the same structures for 1099 steps of smaller fragments without spin. Its barriers differed from our DFT code's by a mean 0.004 eV (0.6% of their mean size), and by at most 0.03."], "outcome": "The top is a saddle that was converged on DFT's forces, with a negative curvature along its mode. DFT relaxations from its two sides gave the structures before and after it. Those could stop at 0.05 eV/Å, so either may be a shelf and no true minimum.", "top_above_the_reactants_eV": {"rev-vdW-DF2": 0.78, "r²SCAN+rVV10": 0.85, "optB88-vdW": 0.75, "RPBE": 0.69, "range": "0.16 eV, 21% of their mean size (0.10 eV without RPBE)"}, "reaction_energy_eV": {"rev-vdW-DF2": 0.42, "r²SCAN+rVV10": 0.37, "optB88-vdW": 0.45, "RPBE": 0.51, "range": "0.14 eV, 32% of their mean size (0.08 eV without RPBE)", "signs": "agree"}, "rates": {"about": "By transition-state theory, at kT/h over the highest in free energy of the top and the two sides, with no tunnelling, diffusion or count of equivalent paths. Where two fragments meet, a constant is per site, and is to be multiplied by both coverages. The adsorbate's atoms vibrate harmonically on a rigid slab, with imaginary modes and those under 50 cm⁻¹ raised to that, which understates the entropy of what is loosely bound.", "°C": [200, 300, 400], "forward": {"rev-vdW-DF2_zero_point_change_to_the_top_eV": -0.03, "rev-vdW-DF2_prefactor_over_the_top_at_300_°C_per_s": "1.1e+13", "log10_rate_constant_per_s": {"rev-vdW-DF2": [5.0, 6.4, 7.4], "r²SCAN+rVV10": [4.3, 5.8, 6.9], "optB88-vdW": [5.3, 6.7, 7.7], "RPBE": [6.0, 7.2, 8.1], "range": [1.7, 1.4, 1.2], "range_without_RPBE": [1.0, 0.9, 0.8]}}, "backward": {"rev-vdW-DF2_zero_point_change_to_the_top_eV": 0.01, "rev-vdW-DF2_prefactor_over_the_top_at_300_°C_per_s": "6.7e+12", "log10_rate_constant_per_s": {"rev-vdW-DF2": [8.8, 9.5, 10.0], "r²SCAN+rVV10": [7.6, 8.5, 9.2], "optB88-vdW": [9.5, 10.1, 10.5], "RPBE": [10.8, 11.1, 11.4], "range": [3.2, 2.6, 2.2], "range_without_RPBE": [1.9, 1.6, 1.3]}}}, "in_rev-vdW-DF2": {"apart": {"Mo((CH3)3CN)(N(CH3)2)*": "Mo to 7 Mo; C to 1 Mo; N to 2 Mo; N to 1 Mo", "Mo((CH3)3CN)*": "Mo to 7 Mo; N to 2 Mo", "N(CH3)2*": "N to 2 Mo"}, "along_the_path": {"before": {"eV_against_the_top_on_the_structures_mesh": -0.75, "parting_Mo1–N20_Å": 2.14, "bonded": "Mo to 7 Mo; C to 1 Mo; N to 2 Mo; N to 1 Mo"}, "top": {"eV_against_the_top_on_the_structures_mesh": 0.0, "parting_Mo1–N20_Å": 3.83, "bonded": "Mo to 7 Mo; N to 2 Mo; N to 1 Mo"}, "after": {"eV_against_the_top_on_the_structures_mesh": -0.43, "parting_Mo1–N20_Å": 4.42, "bonded": "Mo to 7 Mo; N to 2 Mo (×2)"}}, "at_the_top": {"bonds_to_the_slab_Å": {"Mo1–Mo(s)": [2.42, 2.63, 2.71, 2.77, 2.92, 3.02, 3.05], "N15–Mo(s)": [2.09, 2.22], "N20–Mo(s)": [2.01]}, "own_bonds_Å": {"C2–C6": 1.53, "C6–C7": 1.54, "C6–C11": 1.54, "Mo1–N15": 2.07, "C6–N15": 1.48, "C16–N20": 1.46, "N20–C21": 1.46}, "bader_charge_e": -1.18, "bader_charges_e": {"Mo1": 0.26, "C2": -0.05, "C6": 0.37, "C7": 0.01, "C11": 0.01, "N15": -1.22, "C16": 0.32, "N20": -1.08, "C21": 0.32}, "work_function_eV": {"clean": 4.27, "with_it": 3.52}, "d_band_centre_of_the_bonded_atoms_when_clean_eV": -0.17, "largest_move_of_a_slab_atom_Å": 0.25, "wavenumbers_cm-1": "48i 50 67 74 84 92 126 141 152 171 185 211 211 226 245 254 261 287 301 329 355 433 480 502 510 538 766 881 899 924 932 948 988 1020 1021 1047 1095 1123 1145 1189 1212 1213 1282 1335 1357 1369 1389 1397 1408 1418 1419 1424 1428 1436 1436 1441 1473 2730 2808 2825 2854 2889 2896 2907 2916 2971 2976 2982 2987 2993 2996 2998", "structure_Å": "Mo1 0.00 0.00 0.85; C2 -3.80 1.28 2.52; H3 -4.10 0.30 2.09; H4 -4.10 2.15 1.88; H5 -4.33 1.40 3.48; C6 -2.28 1.30 2.69; C7 -1.86 0.12 3.59; H8 -2.16 -0.84 3.14; H9 -0.77 0.11 3.74; H10 -2.33 0.19 4.58; C11 -1.84 2.63 3.33; H12 -2.14 3.47 2.69; H13 -2.30 2.76 4.32; H14 -0.75 2.65 3.44; N15 -1.63 1.16 1.37; C16 3.75 -2.01 2.67; H17 3.24 -1.99 3.64; H18 4.83 -2.22 2.86; H19 3.35 -2.84 2.06; N20 3.59 -0.75 1.97; C21 4.12 0.36 2.76; H22 5.19 0.17 3.01; H23 4.05 1.30 2.21; H24 3.57 0.45 3.72; Mo(s) 0.11 0.04 -1.57; Mo(s) 1.00 -2.40 -0.68; Mo(s) 1.80 1.95 -0.66; Mo(s) -2.47 0.56 -0.59; Mo(s) 2.60 -0.47 0.25; Mo(s) -1.53 -1.99 0.06; Mo(s) -0.76 2.55 0.08"}}, "run_times": ["a search for a fragment's poses with the learned potential PET-MAD (108 atoms): 823 s on 16 vCPUs (AMD EPYC).", "a search for a step's saddles with the learned potential PET-MAD (108 atoms): 1,406 s on 16 vCPUs (AMD EPYC).", "rev-vdW-DF2 search for a saddle and its ends in our DFT code, with the learned potential PET-MAD choosing the steps, 2 runs (108 atoms): 1,757 to 2,759 s each on 16 vCPUs (AMD EPYC, Intel Xeon).", "rev-vdW-DF2 relaxation of a slab in our DFT code (84 atoms): 71 s on 16 vCPUs (Intel Xeon).", "rev-vdW-DF2 single point on a slab in our DFT code, with a search for lower electronic states, 3 runs (84 to 108 atoms): 73 to 595 s each on 16 vCPUs (AMD EPYC, Intel Xeon).", "r²SCAN+rVV10 single point on a slab in our DFT code, with a search for lower electronic states, 2 runs (84 to 108 atoms): 220 to 397 s each on 16 vCPUs (AMD EPYC, Intel Xeon).", "optB88-vdW single point on a slab in our DFT code, with a search for lower electronic states, 2 runs (84 to 108 atoms): 70 to 232 s each on 16 vCPUs (AMD EPYC, Intel Xeon).", "RPBE single point on a slab in our DFT code, with a search for lower electronic states, 2 runs (84 to 108 atoms): 80 to 155 s each on 16 vCPUs (AMD EPYC, Intel Xeon).", "searches for saddles and their ends with a learned potential, and not DFT (108 atoms): 35 s on one shared H100.", "rev-vdW-DF2 force constants of an adsorbate by finite differences in our DFT code, 4 runs (108 atoms): 951 to 3,738 s each on 16 vCPUs (AMD EPYC, Intel Xeon)."]}